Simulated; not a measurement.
{"formula": "Ba6PoSe5", "space_group": "C2/m", "property": "orbital make-up of the electronic states", "method": {"name": "r²SCAN+rVV10, with Löwdin's projections of the states", "program": "our DFT code", "known_error": "In our tests on 61 crystals, our DFT code and VASP agreed within 0.05 eV on a centre and 1 point on a share nine times in ten, but another choice of orbitals often changes a share by 10 to 60% of itself, and typically moves a centre by 0.1 eV, or by 0.3 for an early metal's d and 0.7 for a metal's p."}, "notes": ["Our DFT code projects the states on free atoms' orbitals, made orthogonal by Löwdin's method, and our own script averages over energy, so counts and shares are approximate.", "A shell's centre is the mean energy of the middle 80% of its filled states, over all its element's atoms, and its marks are the means around their 10% and 90% points. Its count includes its share of the bonds, so a formally empty shell has one too.", "Energies are from the valence-band top, and states are counted down to −17 eV. A shell may have gaps between its marks, so its centre is a mean and needn't be a level. Weight in a distant band can pull a mark far out, and the centre too.", "The shares of the highest filled and the lowest empty state are means over any states that are degenerate with them. Those within 0.3 eV can differ, since a flatter band nearby can outweigh that state.", "The rest of the states lies in shells that aren't named, such as most elements' outer s, or in no orbital, as between the atoms. Most metals' empty p shells aren't projected on, so their neighbours' counts and shares take in part of that weight.", "The empty d shell of Ba is projected on for the shares, and not for the counts.", "The d shell of Ba is wide enough to take in part of the neighbours' states, so its weight in the filled states can be too high.", "These states are calculated without spin–orbit coupling, which would split Ba 5p, Po 6p and Se 4p.", "The remaining notes are on the crystal's structure and ground state.", "Nearly all the compounds of Po from which the hull is built are copies of like elements' compounds, so a missing competing phase is likelier than usual.", "Without spin–orbit coupling, the gap in r²SCAN+rVV10 of a compound of Pb, Bi or Po can be far wider than the real one, as it is in PbTe and Bi₂Te₃.", "With spin–orbit coupling a gap in r²SCAN+rVV10 is usually too narrow, so it needn't be nearer the real one than the gap without."], "values": {"filled_shells": {"Ba 5p": {"electrons_per_atom": 6.0, "centre_eV": -12.25, "lower_mark_eV": -12.8, "upper_mark_eV": -11.4}, "Po 6p": {"electrons_per_atom": 5.4, "centre_eV": -0.61, "lower_mark_eV": -1.6, "upper_mark_eV": -0.2}, "Se 4p": {"electrons_per_atom": 5.5, "centre_eV": -1.09, "lower_mark_eV": -1.7, "upper_mark_eV": -0.6}}, "shares_within_0.3_eV_of_the_valence_band_top_percent": {"Po 6p": 47, "Se 4p": 39, "Ba 5d": 10, "the rest": 3}, "shares_within_0.3_eV_of_the_conduction_band_bottom_percent": {"Ba 5d": 95, "Se 4p": 2, "the rest": 2}, "shares_of_the_highest_filled_state_percent": {"Se 4p": 52, "Po 6p": 42, "Ba 5d": 3, "the rest": 3}, "shares_of_the_lowest_empty_state_percent": {"Ba 5d": 98, "the rest": 2}}, "structure": {"cell": {"a": 8.211, "b": 14.215, "c": 8.204, "beta": 109.52}, "sites": [["Ba", "4i", 0.26, 0, 0.7423], ["Ba", "8j", 0.2414, 0.3268, 0.7447], ["Po", "2a", 0, 0, 0], ["Se", "2d", 0, 0.5, 0.5], ["Se", "4g", 0, 0.3331, 0], ["Se", "4h", 0, 0.1642, 0.5]], "relaxed_in": "r²SCAN+rVV10", "starting_structure": "a guess, made by putting other elements into another crystal's structure, with its cell estimated from like compounds, by learned potentials and a fit to DFT's volumes"}, "ground_state": {"method": "r²SCAN+rVV10", "program": "our DFT code", "energy_above_hull_meV_per_atom": 19, "magnetic_order": "none"}, "notes_on_the_results": {"notes": ["The highest energy at which Ba 5p holds most of the states is −12.04 eV, and the next band begins 0.65 eV above that."]}, "run_times": {"this_property": ["Our DFT code, r²SCAN+rVV10 single point with density of states, 2 runs (12 atoms, 4×4×4 k-mesh, 448-point k-mesh for the density of states): 68 to 87 s each on 16 vCPUs (Intel Xeon).", "Of these, the runs added for the analysis of the shells (methods run: r²SCAN+rVV10) used 18 vCPU-minutes.", "Of these, the runs added for the analysis of the band edges (methods run: r²SCAN+rVV10) used 23 vCPU-minutes.", "A calculation may also rest on runs that weren't added for it."]}}